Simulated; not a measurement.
{"formula": "SrIn2", "space_group": "P6_3/mmc", "property": "electric field gradients and quadrupole couplings", "method": {"name": "r²SCAN", "program": "dft", "known_error": "In our tests on 74 crystals, 83 quadrupole couplings of various elements lay typically 10% from the measured ones, and within 25% four times in five, though small ones can be far off."}, "notes": ["The gradients are for atoms at rest. Vzz is the tensor's principal value of largest size. A coupling is the size of eQVzz/h, for the isotope's tabulated quadrupole moment Q (Stone, IAEA, INDC(NDS)-0833, 2021).", "Spin–orbit coupling is left out, which can move the gradients at and beside In. In our tests it moved some heavy elements' by next to nothing, and Bi's in Bi₂Se₃ by over half."], "caution": "Some of these results are doubtful; see the notes after them.", "values": {"sites": {"Sr": {"Vzz_1e21_V_per_m2": 0.58, "asymmetry": 0.0, "isotope": "87Sr", "quadrupole_coupling_size_MHz": 4.28, "highest_NQR_line_MHz": 0.714}, "In": {"Vzz_1e21_V_per_m2": 4.97, "asymmetry": 0.0, "Vzz_axis": "along c (towards a neighbouring In)", "isotope": "115In", "quadrupole_coupling_size_MHz": 92.7, "highest_NQR_line_MHz": 15.5}}}, "structure": {"cell": {"a": 5.037, "c": 8.135}, "sites": [["Sr", "2b", 0, 0, 0.25], ["In", "4f", "1/3", "2/3", 0.0471]], "relaxed_in": "r²SCAN", "starting_structure": "a calculated one from the Materials Project"}, "ground_state": {"method": "r²SCAN", "program": "dft", "energy_above_hull_meV_per_atom": 0, "magnetic_order": "none"}, "notes_on_the_results": {"notes": ["By Löwdin's projections, In's p orbital along the axis of Vzz holds 0.68 electrons, and the two across it 0.74 each on average. These counts move charge from anions to cations, so they compare only between sites with like neighbours, and to about 0.03 electron. So small an imbalance says little about the gradient.", "At Sr, a coarser mesh of k-points may change the gradient by up to a quarter, or by 0.04 × 10²¹ V/m² where it is small.", "The remaining notes are on the crystal's structure and ground state.", "Learned potentials relaxed some other structures of this formula and put them higher, and DFT didn't calculate them, so one may still be lower."]}, "run_times": {"this_property": ["r²SCAN single point with electric field gradients, 2 runs (6 atoms): 8 s (1,352 k-points) and 11 s (2,560 k-points) on 4 vCPUs (AMD EPYC).", "r²SCAN single point (6 atoms, 600 k-points): 8 s on 4 vCPUs (AMD EPYC).", "Together these used 1.8 vCPU-minutes."]}}